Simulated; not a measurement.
{"formula": "SrPdAuGe2", "space_group": "I-4m2", "property": "optical response and colour of a metal", "method": {"name": "r²SCAN", "program": "dft", "known_error": "In our tests on 21 metals, its reflectance near 633 nm missed the measured one by 4 percentage points in the median, but by 19 to 28 in copper, TiN and AuAl₂, and in an earlier test by 38 in VN."}, "notes": ["The spectrum is that of independent particles, without local fields or spin–orbit coupling. The free electrons' damping isn't calculated, but taken as 0.1 eV. The transitions between bands are smeared by 0.1 eV, and their lifetimes, which would smooth peaks and dips, are left out.", "A reflectance is a flat surface's at normal incidence, and the colour is that of its mirror reflection in daylight. They and ε are means over polarisations. The film is free-standing and has that mean ε, and the sunlight is AM1.5G. The sphere is far smaller than the wavelength, and a value for a range is a mean over photon energy. The dip is the lowest clear local minimum from 390 to 750 nm, and its place is only rough.", "r²SCAN puts the filled d bands of Au too high, so any transitions from them begin too low, in a true metal by some tenths of an eV.", "The lowest plasmon is taken as the first energy at which ε₁ rises through zero with an ε₂ under 2, or under 5 if that zero is sharp. The strongest peak of energy loss can lie far higher. Over 8 eV ε₁ often grazes zero, so the plasmon can be many eV wide, and another zero could have counted. Its energy hasn't been tested against measurement."], "structure": {"cell": {"a": 4.476, "c": 10.273}, "sites": [["Sr", "2a", 0, 0, 0], ["Pd", "2c", 0, 0.5, 0.25], ["Au", "2d", 0, 0.5, 0.75], ["Ge", "4e", 0, 0, 0.3754]], "relaxed_in": "r²SCAN", "starting_structure": "a calculated one from the Alexandria database"}, "values": {"unscreened_plasma_energy_of_free_electrons_eV": 5.38, "least_unscreened_plasma_energy_over_polarisations_eV": 5.01, "polarisation_of_plasmon_and_onset": "along c", "lowest_plasmon_eV": 13.69, "interband_onset_eV": null, "reflectance_percent": {"450 nm": 44, "550 nm": 45, "633 nm": 47, "650 nm": 48}, "permittivity_at_633_nm": {"ε1": -0.92, "ε2": 9.8}, "dip_in_reflectance": {"wavelength_nm": 480, "reflectance_percent": 38}, "interband_ε2": {"0.5 eV": 42, "0.75 eV": 20, "1 eV": 12, "1.25 eV": 12, "1.5 eV": 10, "2 eV": 9.5, "3 eV": 11, "5 eV": 5.8}, "plasmonic_quality_−ε1/ε2_at_633_nm": 0.09, "colour_CIELAB": {"L*": 73, "a*": 4, "b*": 3, "C*": 4}, "sunlight_absorbed_by_an_opaque_piece_percent": 43, "daylight_through_a_10_nm_film_percent": 42, "width_of_hyperbolic_range_eV": 0.0, "absorption_of_a_small_sphere_in_water_um2_per_um3": {"400 to 700 nm": 22, "700 to 1350 nm": 8.6}, "mean_interband_ε2_from_800_to_2500_nm": 17}, "ground_state": {"method": "r²SCAN", "program": "dft", "energy_above_hull_meV_per_atom": 11, "magnetic_order": "none"}, "notes_on_the_results": {"notes": ["The free electrons' plasma energy is 5.38 eV (5.0 across c and 6.1 along c). The plasmon is given for light polarised along c, where the crystal conducts best. That polarisation's ε₁ first rises through zero at 3.87 eV, but with an ε₂ of 5.7 that is too damped to count as a plasmon. The lowest zero that is sharp, or has little loss, is the plasmon at 13.69 eV.", "Up to 8 eV, the mean ε₂ of the transitions between bands has a local peak of 13 at 2.8 eV. For light polarised along c, the ε₂ of the transitions between bands is already over 1 at 0.3 eV, the lowest energy that is looked at, so no onset is given. A clear window, in which it stays under 1 just above the plasmon, is looked for only where the plasmon lies under 5 eV.", "At 633 nm, by axis, ε is 2.5 + 10i across c and −7.9 + 8.6i along c. Depending on the polarisation, it reflects 39% across c and 64% along c, a contrast of 25 points.", "Between 0.5 and 5 eV, a small sphere of it in water absorbs with its most prominent peak at 2.34 eV, where its cross-section for each volume is 26 μm² per μm³ and ε is −3.5 + 5.4i for the polarisation that absorbs most. By 5 eV that cross-section has risen further, to 69. The sphere's plasmon needs ε₁ near −3.5 and a small ε₂.", "From 1.71 eV to 3.13 eV, ε₁ is negative for one polarisation and positive for another, and that is the widest of several such stretches. But to count as hyperbolic it has to be larger in size than ε₂ in both, and no such range is 0.05 eV wide. Within that stretch it comes nearest at 2.32 eV, where ε is 4.2 + 11i across c and −3.9 + 5.3i along c."]}, "run_times": {"this_property": ["r²SCAN single point with independent-particle optics (5 atoms, 600 k-points, 79 bands, k·p interpolation between the k-points): 56 s on 4 vCPUs (AMD EPYC)."]}}